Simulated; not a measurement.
{"material": "amorphous SiO₂/largely crystalline HfO₂ with an oxide layer of 75% Ta and 25% Nb", "family": "dipole layers between amorphous silica and largely crystalline hafnia", "design": {"dopant": "Ta", "codopant": "Nb", "share": 25}, "added_cations_1e14_per_cm2": {"Nb": 1.81, "Ta": 5.44}, "method": "Learned potentials made this structure. NEP89 quenched the two films, and PET-MAD relaxed them, and then, with every mass set to 25 u, melted the middle of the stack at 5000 K, held it at 3200 K for 4.5 ps, cooled it to 1400 K in 9 ps and then to 100 K, and relaxed it. r²SCAN at 500 eV (PAW, Γ point, dipole correction) then relaxed it for up to 12 steps, towards 0.12 eV/Å. Atoms tagged 0 stayed where the potentials put them, and those tagged 2 moved as one body. The undoped stacks' and crystalline oxides' values were calculated beforehand in the DFT code, with the same PAW files. A threshold shift is the vacuum step of a blank, which is the same stack with a layer of HfO₂, less this stack's.", "check_against_measurements": "This method missed its check: for six elements, differences between mean shifts were 0.32 V off, where 0.25 was allowed and predicting no change gives 0.44. That supports a large change's direction, and not its size. The other quantities are unchecked. No measured shift was compared for Nb.", "limits": "There is no silicon channel, gate metal or fixed charge, and the layer was put at the interface by hand. The potentials have no explicit long-range electrostatics. PET-MAD's energies favour large dipoles more than r²SCAN's do, so it probably exaggerates differences between layers. The slab's free faces can set its gap. The melt's height is fixed by an assumed volume for each oxide, which the added thickness mostly repeats.", "note": "This is one small glass. Its step scatters from glass to glass by 0.6 to 1.2 V, depending on the layer, so only the mean of many is a prediction. A state's shares are as the DFT code divides it among the atoms, and another division would give other shares.", "zero_of_the_shifts": "The blank only adds HfO₂ to HfO₂, which should shift nothing, yet its vacuum step lies 0.26 ± 0.05 V from that of the stack with no layer, for an unknown cause. So the zero of these shifts is unsure by about that much, and those from the blank were mostly more negative than the measured ones. This layer's mean shift is negative from the blank and positive from the stack with no layer, so the calculation doesn't show which way it moves a threshold.", "threshold_shift_of_all_cells_V": {"mean": -0.196, "standard_error": 0.076, "cells": 127, "mean_from_the_stack_with_no_layer": 0.067}, "r2SCAN": {"vacuum_step_hafnia_less_silica_eV": -1.192, "slab_gap_eV": 3.794, "highest_filled_state_shares": {"O": 0.94, "Si": 0.0, "Hf": 0.03, "Ta": 0.0, "Nb": 0.02}, "lowest_empty_state_shares": {"O": 0.3, "Si": 0.01, "Hf": 0.01, "Ta": 0.17, "Nb": 0.5}, "threshold_shift_V": 0.458, "largest_force_left_eV_per_angstrom": 0.437, "dopants": {"Nb": {"effective_coordination_number": 4.67, "oxygen_bond_angstrom": 1.932, "share_of_its_oxygens_on_Si": 0.18, "share_of_its_oxygens_on_Hf": 0.45}, "Ta": {"effective_coordination_number": 4.85, "oxygen_bond_angstrom": 1.927, "share_of_its_oxygens_on_Si": 0.27, "share_of_its_oxygens_on_Hf": 0.46}}, "Si_O_Si_bridges": 43, "oxygens_on_one_Si": 10, "O_O_bonds": 0}, "structure_from_the_learned_potentials": {"cell_angstrom": [10.5, 10.5, 30.0], "elements": "O O Si O O O O O O O Si O O O Si Si O O Si Si O O Si Si O O Si O Si Si O Si Si Si Si Si O Si Si O Si O Si O O O O O Si O O O O O O Si O O O O O O O Si O O Si O O O O O O Hf Hf Hf O O O Hf O O O O O Hf O O O Hf Hf Hf O O O Hf O O O O O Hf O O O O O O O Hf O O O O Hf O Hf O O Hf Hf O O O Hf O O O O O Hf O Hf Hf Hf Hf O Hf O O O Hf O Hf O O Ta O O O O O O O Nb Nb Ta O O O O O O Ta O Ta O Ta O O Ta O", "tags": "1010001011010010111101101000001110001111111110101111000010000010000101112211222121112211111212222121121221212212111112122111222222211112111222211111111111111111111111111111", "positions_angstrom": [[8.557, 8.761, 10.26], [10.096, 2.97, 6.262], [1.635, 9.93, 11.392], [10.276, 7.886, 8.386], [8.275, 9.634, 7.742], [0.673, 5.413, 7.504], [8.131, 4.014, 10.691], [6.567, 9.819, 5.597], [0.97, 6.426, 9.937], [3.038, 0.185, 11.675], [7.968, 6.648, 6.611], [6.422, 6.262, 13.311], [10.433, 0.871, 7.807], [6.603, 4.826, 8.603], [5.721, 7.752, 13.188], [10.237, 1.318, 6.252], [4.353, 4.933, 14.076], [0.026, 3.771, 15.845], [9.959, 1.359, 12.283], [1.685, 5.17, 10.622], [8.426, 7.992, 5.756], [3.428, 2.673, 11.354], [5.649, 4.849, 13.044], [3.906, 7.888, 8.161], [2.781, 5.948, 11.522], [9.047, 0.356, 5.628], [1.273, 0.52, 8.638], [5.052, 3.951, 6.782], [8.095, 9.594, 6.129], [8.754, 8.41, 8.694], [5.676, 4.744, 11.349], [3.236, 7.517, 11.257], [3.083, 2.801, 9.774], [2.573, 0.771, 6.098], [4.541, 2.48, 7.233], [5.128, 10.182, 6.263], [1.927, 8.386, 11.698], [10.089, 2.448, 15.055], [7.99, 7.856, 11.497], [6.773, 8.602, 12.267], [6.916, 5.041, 10.279], [4.377, 7.698, 12.335], [3.931, 1.405, 12.244], [2.562, 4.31, 9.565], [2.325, 5.591, 19.003], [2.347, 10.496, 7.534], [6.493, 3.491, 13.461], [4.578, 6.407, 8.013], [9.64, 3.549, 10.293], [0.377, 4.307, 11.075], [7.508, 6.497, 10.737], [9.852, 2.026, 10.815], [7.896, 7.128, 8.18], [5.435, 1.147, 6.944], [3.135, 2.264, 6.437], [9.962, 4.317, 7.225], [0.456, 0.083, 12.298], [4.354, 2.448, 8.839], [2.32, 7.533, 7.923], [6.473, 6.124, 6.254], [8.878, 5.3, 6.501], [1.109, 0.936, 5.417], [3.865, 8.081, 9.817], [0.96, 6.769, 8.398], [9.624, 3.639, 8.671], [4.681, 8.892, 7.148], [5.628, 5.337, 7.405], [1.847, 1.867, 9.328], [3.78, 10.468, 5.339], [9.112, 7.749, 12.708], [3.997, 7.308, 17.119], [1.121, 9.984, 9.847], [5.791, 5.635, 22.651], [7.046, 2.133, 24.232], [8.616, 3.848, 19.294], [5.916, 2.108, 20.544], [8.514, 5.637, 22.837], [5.792, 2.134, 22.65], [5.754, 0.384, 24.607], [3.578, 7.199, 19.139], [5.752, 7.39, 24.607], [1.877, 0.28, 20.478], [9.855, 2.063, 19.103], [9.76, 7.002, 17.548], [0.499, 3.886, 24.599], [9.63, 7.385, 23.125], [0.402, 1.221, 15.759], [9.904, 7.284, 20.806], [7.77, 5.666, 19.182], [3.239, 0.53, 18.934], [5.945, 8.052, 16.519], [7.048, 9.132, 24.232], [1.874, 5.924, 16.262], [3.266, 2.136, 22.846], [5.794, 9.13, 22.649], [9.628, 3.885, 23.124], [0.5, 0.385, 24.599], [8.292, 0.488, 17.382], [8.516, 9.134, 22.838], [4.64, 3.77, 20.993], [6.834, 8.414, 18.413], [4.378, 7.388, 23.137], [10.399, 2.406, 13.449], [8.195, 7.384, 24.655], [2.94, 3.886, 24.659], [7.321, 2.145, 18.927], [5.752, 3.888, 24.607], [1.968, 3.936, 20.85], [8.193, 3.885, 24.651], [1.791, 9.134, 24.232], [9.919, 3.924, 20.975], [0.498, 7.385, 24.599], [4.225, 9.194, 19.164], [7.198, 0.18, 20.406], [6.232, 5.685, 20.612], [4.625, 2.082, 19.012], [0.836, 2.205, 20.545], [0.542, 5.629, 22.643], [5.649, 2.205, 16.339], [1.792, 5.633, 24.231], [7.047, 5.635, 24.232], [3.054, 1.126, 16.855], [4.699, 0.408, 21.015], [9.61, 9.337, 19.117], [9.629, 0.386, 23.126], [3.264, 9.138, 22.846], [2.94, 0.386, 24.661], [3.264, 5.637, 22.845], [0.539, 2.133, 22.644], [8.195, 0.384, 24.654], [4.38, 0.386, 23.138], [9.867, 0.454, 21.014], [8.525, 7.508, 19.096], [0.641, 9.155, 20.536], [5.811, 9.089, 20.479], [4.38, 3.888, 23.135], [8.161, 3.781, 17.255], [3.458, 3.876, 19.276], [1.718, 9.768, 17.94], [0.541, 9.131, 22.644], [8.512, 2.134, 22.838], [1.793, 2.135, 24.231], [2.938, 7.386, 24.66], [0.836, 5.584, 20.414], [3.898, 1.617, 13.838], [5.544, 1.223, 11.895], [8.692, 0.533, 19.266], [4.635, 7.37, 20.981], [5.345, 8.307, 14.617], [8.441, 0.881, 12.619], [10.421, 4.829, 18.654], [7.167, 3.821, 20.777], [3.818, 4.187, 17.127], [1.887, 7.628, 20.297], [4.418, 0.72, 15.589], [4.054, 5.542, 15.989], [9.358, 7.864, 14.617], [0.23, 8.988, 15.296], [7.849, 8.211, 15.545], [2.119, 2.308, 18.993], [4.876, 5.59, 19.17], [6.261, 0.538, 14.511], [5.83, 5.993, 16.181], [1.485, 10.228, 16.141], [9.824, 6.165, 15.057], [7.426, 2.152, 16.82], [2.912, 9.934, 15.02], [6.821, 1.63, 13.214], [5.191, 9.962, 16.664], [8.453, 2.159, 15.138], [0.178, 5.494, 16.739], [7.17, 7.539, 20.785]]}, "structure_after_r2SCAN": {"cell_angstrom": [10.5, 10.5, 30.0], "elements": "O O Si O O O O O O O Si O O O Si Si O O Si Si O O Si Si O O Si O Si Si O Si Si Si Si Si O Si Si O Si O Si O O O O O Si O O O O O O Si O O O O O O O Si O O Si O O O O O O Hf Hf Hf O O O Hf O O O O O Hf O O O Hf Hf Hf O O O Hf O O O O O Hf O O O O O O O Hf O O O O Hf O Hf O O Hf Hf O O O Hf O O O O O Hf O Hf Hf Hf Hf O Hf O O O Hf O Hf O O Ta O O O O O O O Nb Nb Ta O O O O O O Ta O Ta O Ta O O Ta O", "tags": "1010001011010010111101101000001110001111111110101111000010000010000101112211222121112211111212222121121221212212111112122111222222211112111222211111111111111111111111111111", "positions_angstrom": [[8.613, 8.686, 10.279], [10.096, 2.97, 6.262], [1.693, 9.839, 11.271], [10.276, 7.886, 8.386], [8.275, 9.634, 7.742], [0.673, 5.413, 7.504], [8.11, 3.859, 10.672], [6.567, 9.819, 5.597], [0.946, 6.386, 9.926], [3.148, 0.046, 11.367], [7.968, 6.648, 6.611], [6.325, 6.166, 13.259], [10.433, 0.871, 7.807], [6.603, 4.826, 8.603], [5.722, 7.686, 13.05], [10.237, 1.318, 6.252], [4.23, 4.671, 13.723], [0.045, 3.349, 15.845], [10.033, 1.245, 12.143], [1.64, 5.121, 10.611], [8.426, 7.992, 5.756], [3.483, 2.58, 11.339], [5.629, 4.732, 12.884], [3.906, 7.888, 8.161], [2.753, 5.88, 11.495], [9.047, 0.356, 5.628], [1.273, 0.52, 8.638], [5.052, 3.951, 6.782], [8.095, 9.594, 6.129], [8.754, 8.41, 8.694], [5.674, 4.686, 11.219], [3.211, 7.435, 11.201], [3.088, 2.77, 9.781], [2.573, 0.771, 6.098], [4.541, 2.48, 7.233], [5.128, 10.182, 6.263], [1.917, 8.307, 11.648], [10.051, 2.151, 14.895], [8.065, 7.73, 11.488], [6.79, 8.49, 12.139], [6.961, 4.96, 10.234], [4.366, 7.592, 12.25], [3.986, 1.226, 12.084], [2.525, 4.259, 9.565], [1.739, 5.299, 18.18], [2.347, 10.496, 7.534], [6.527, 3.404, 13.3], [4.578, 6.407, 8.013], [9.643, 3.482, 10.274], [0.334, 4.277, 11.082], [7.624, 6.365, 10.718], [9.946, 1.95, 10.695], [7.896, 7.128, 8.18], [5.435, 1.147, 6.944], [3.135, 2.264, 6.437], [9.962, 4.317, 7.225], [0.582, 0.03, 12.214], [4.354, 2.448, 8.839], [2.32, 7.533, 7.923], [6.473, 6.124, 6.254], [8.878, 5.3, 6.501], [1.109, 0.936, 5.417], [3.86, 8.058, 9.802], [0.96, 6.769, 8.398], [9.624, 3.639, 8.671], [4.681, 8.892, 7.148], [5.628, 5.337, 7.405], [1.856, 1.832, 9.354], [3.78, 10.468, 5.339], [9.058, 7.521, 12.774], [3.664, 7.077, 16.654], [1.093, 9.906, 9.766], [5.444, 5.28, 22.103], [6.699, 1.778, 23.684], [8.2, 3.505, 18.705], [5.586, 1.781, 20.023], [8.167, 5.282, 22.289], [5.445, 1.779, 22.102], [5.407, 0.03, 24.059], [3.142, 6.897, 18.62], [5.405, 7.035, 24.058], [1.545, -0.021, 20.174], [9.463, 1.724, 18.581], [9.651, 6.749, 16.962], [0.152, 3.531, 24.05], [9.284, 7.031, 22.577], [0.244, 0.807, 15.505], [9.536, 6.921, 20.262], [7.269, 5.316, 18.549], [2.977, 0.171, 18.727], [5.667, 7.76, 16.245], [6.701, 8.777, 23.684], [1.782, 5.678, 15.573], [2.92, 1.782, 22.298], [5.448, 8.776, 22.101], [9.282, 3.531, 22.576], [0.153, 0.03, 24.051], [8.019, 0.106, 16.866], [8.169, 8.78, 22.29], [4.301, 3.479, 20.456], [6.568, 8.11, 18.087], [4.031, 7.034, 22.588], [10.458, 2.282, 13.321], [7.849, 7.029, 24.107], [2.594, 3.531, 24.11], [6.936, 1.714, 18.388], [5.406, 3.533, 24.059], [1.618, 3.673, 20.244], [7.846, 3.531, 24.103], [1.444, 8.78, 23.684], [9.549, 3.552, 20.45], [0.152, 7.031, 24.051], [3.918, 8.804, 18.698], [6.85, -0.16, 19.957], [5.8, 5.313, 20.055], [4.246, 1.807, 18.572], [0.438, 1.886, 20.017], [0.195, 5.275, 22.094], [5.184, 1.915, 16.122], [1.445, 5.278, 23.683], [6.701, 5.281, 23.684], [2.814, 0.607, 16.646], [4.327, 0.068, 20.448], [9.218, 8.946, 18.613], [9.282, 0.032, 22.578], [2.917, 8.783, 22.298], [2.593, 0.031, 24.113], [2.918, 5.282, 22.297], [0.192, 1.779, 22.096], [7.848, 0.029, 24.106], [4.033, 0.032, 22.59], [9.536, 0.09, 20.441], [8.246, 7.058, 18.616], [0.357, 8.85, 19.903], [5.55, 8.679, 19.962], [4.034, 3.533, 22.587], [7.723, 3.349, 16.728], [3.068, 3.518, 18.708], [1.368, 9.288, 17.838], [0.194, 8.776, 22.096], [8.165, 1.78, 22.29], [1.446, 1.78, 23.682], [2.592, 7.031, 24.112], [0.442, 5.261, 19.909], [3.794, 1.229, 13.669], [5.614, 1.098, 11.845], [8.321, 0.164, 18.761], [4.3, 7.0, 20.44], [5.324, 8.45, 14.39], [8.499, 0.743, 12.366], [9.891, 4.638, 18.246], [6.808, 3.478, 20.211], [3.438, 3.81, 16.63], [1.521, 7.191, 19.874], [4.237, 0.315, 15.379], [3.762, 5.224, 15.57], [9.227, 7.34, 14.708], [0.075, 8.579, 15.168], [7.615, 7.672, 15.467], [1.745, 1.91, 18.528], [4.353, 5.264, 18.655], [6.369, 0.572, 14.502], [5.523, 5.734, 15.888], [1.304, 9.818, 15.959], [9.712, 5.552, 14.763], [7.048, 1.689, 16.275], [2.711, 9.515, 14.813], [6.959, 1.559, 13.086], [5.148, 9.749, 16.535], [8.422, 1.941, 14.762], [0.213, 5.172, 16.442], [6.858, 7.101, 20.312]]}, "run_times": ["melt and quench of 2 cells with the learned potential PET-MAD, 64 runs (172 atoms): 3,466 to 6,627 s each on 4 vCPUs (AMD EPYC, Intel Xeon).", "r²SCAN relaxation, 128 runs (172 atoms): 137 to 808 s each on 16 vCPUs (AMD EPYC, Intel Xeon).", "HSE06 single point, 4 runs (172 atoms): 474 to 618 s each on 16 vCPUs (AMD EPYC)."]}